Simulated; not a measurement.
{"material": "amorphous B₅₂Si₂₂Al₁₆Zn₁₀ oxide", "nominal_atomic_percent": {"Al": 6.25, "B": 20.31, "O": 60.94, "Si": 8.59, "Zn": 3.91}, "how_its_cells_were_made": "The learned potential PET-MAD-S 1.6 cooled 6 melts of about 99 atoms (starting temperature 3400 to 4200 K) at 95 to 120 K/ps, with its pressure corrected to DFT's, to 45% of their starting temperature, and then to 300 K in a few ps. VASP, in r²SCAN+rVV10 without spin, then relaxed each glass's atoms and volume at 0 K. Springs kept the hot anions from pairing. So fast a quench leaves more disorder than a real glass has, and the composition may really crystallise or unmix.", "caution": "Some of these results are doubtful; see the notes after them.", "cell": "Number 3 of 6. One cell's values scatter about the glass's.", "atoms_in_the_cell": {"Al": 6, "B": 20, "O": 61, "Si": 9, "Zn": 4}, "structure": {"method": "A learned potential's quench, last relaxed in r²SCAN+rVV10 by our DFT code.", "cubic_cell_side_angstrom": 10.919, "positions_angstrom": {"Al": [[10.43, 4.85, 7.39], [2.57, 0.04, 3.71], [8.06, 0.43, 6.72], [1.26, 9.25, 0.44], [6.84, 0.69, 9.3], [10.27, 5.75, 10.87]], "B": [[6.94, 2.57, 5.01], [6.09, 7.41, 9.94], [4.54, 10.22, 8.83], [9.04, 2.67, 8.17], [3.57, 9.3, 4.79], [9.84, 10.43, 1.48], [10.75, 10.68, 6.54], [8.47, 1.39, 0.6], [6.31, 9.1, 7.86], [10.68, 6.56, 2.7], [10.8, 8.49, 6.96], [9.08, 2.97, 3.78], [10.26, 8.08, 9.42], [7.84, 4.67, 8.34], [2.9, 0.32, 10.06], [10.48, 6.67, 5.16], [2.65, 1.99, 2.07], [8.79, 3.8, 1.3], [4.36, 5.35, 2.47], [3.93, 6.74, 8.77]], "O": [[9.58, 3.46, 2.61], [1.08, 6.16, 2.68], [7.88, 0.58, 10.65], [0.18, 9.95, 1.58], [10.06, 6.85, 3.86], [8.04, 2.64, 0.91], [6.79, 8.23, 9.07], [1.83, 2.78, 1.57], [4.12, 4.67, 3.63], [4.79, 7.05, 9.81], [3.16, 10.61, 8.78], [6.81, 6.88, 0.1], [10.89, 7.84, 5.81], [10.47, 5.5, 5.77], [4.3, 6.8, 7.48], [7.99, 4.98, 1.43], [3.07, 9.29, 3.54], [9.71, 0.94, 1.21], [1.07, 0.89, 3.85], [7.17, 1.4, 5.62], [9.91, 4.07, 0.4], [10.02, 6.7, 1.51], [4.17, 3.96, 9.03], [3.64, 4.38, 6.11], [0.34, 8.77, 9.91], [6.58, 8.11, 6.74], [3.44, 1.18, 2.65], [7.11, 10.31, 7.83], [2.21, 7.93, 1.02], [4.92, 9.37, 7.86], [9.48, 10.52, 6.18], [5.33, 10.72, 9.76], [8.51, 1.4, 8.12], [3.25, 10.58, 5.4], [8.34, 3.57, 8.97], [1.49, 3.07, 5.32], [2.32, 10.59, 0.1], [6.5, 4.91, 8.48], [10.83, 5.52, 9.05], [5.87, 4.3, 10.91], [1.18, 5.74, 0.08], [10.07, 3.12, 7.45], [5.61, 5.99, 5.41], [2.66, 6.37, 9.09], [7.77, 3.15, 4.08], [5.79, 3.29, 5.27], [1.76, 3.69, 9.74], [3.37, 5.58, 1.56], [6.05, 2.24, 9.05], [3.24, 1.64, 10.13], [1.44, 4.71, 7.47], [2.67, 2.37, 7.59], [9.37, 7.26, 10.1], [8.63, 5.49, 7.6], [5.63, 5.75, 2.19], [8.7, 9.72, 1.59], [4.31, 8.32, 5.34], [0.59, 0.91, 6.37], [9.91, 2.31, 4.66], [0.59, 9.68, 7.11], [9.95, 8.09, 8.0]], "Si": [[2.01, 6.41, 1.36], [2.3, 3.68, 6.57], [5.19, 7.32, 6.24], [1.51, 5.25, 9.32], [4.86, 4.58, 5.07], [5.74, 3.75, 9.4], [0.48, 1.85, 4.99], [3.0, 2.87, 9.16], [6.55, 5.43, 0.92]], "Zn": [[10.89, 2.58, 1.32], [2.48, 0.27, 7.04], [8.68, 8.02, 0.93], [8.11, 7.29, 7.85]]}}, "density": {"method": "The volume that VASP's r²SCAN+rVV10 gave after the learned potential's quench.", "known_error": "It was 4% from the measured density (root mean square) in 45 oxide glasses and dense films.", "g_per_cm3": 2.38}, "thermal_conductivity": {"method": "Calculated by the harmonic theory of Allen and Feldman, in r²SCAN+rVV10 without spin, by our plane-wave PAW DFT code. That relaxed the cell's atoms again at its volume, to 0.003 eV/Å, and found its force constants by perturbation theory, at 500 eV and Γ. They were interpolated to 4×4×4 wavevectors, with the long-ranged forces of the Born charges. A mode's diffusivity sums its couplings to the others by the heat flux, and we gave that sum's delta function a Gaussian's standard deviation of 1.7 meV, which is four spacings of the lower half of the modes. The modes have Bose–Einstein statistics, and the structure is frozen at every temperature. Anharmonicity, the long free paths of sound waves, any electrons' heat and a film's interfaces are left out.", "known_error": "It usually reads low, and it failed its check on films. For about 55 bulk oxide glasses at room temperature, it gave a median 0.8 of the measured value, and 0.65 to 1.1 for eight in ten. About a quarter of those were measured as diffusivities, which we multiplied by our own heat capacities. For 19 oxide and nitride films the median was 0.8 too, but that range was 0.5 to 1.6, and it predicted the changes between one laboratory's films no better than assuming none. In–Zn and In–Ga–Zn oxides read 0.45 to 0.75, and no oxide of Hf or Zr could be checked. Other temperatures are nearly unchecked, and the cold values can be much lower still, as Si₃N₄'s was at 100 K.", "at_300_k_w_per_m_k": 0.654, "along_x_y_and_z_at_300_k_w_per_m_k": [0.693, 0.727, 0.541], "by_temperature_w_per_m_k": {"100 K": 0.316, "150 K": 0.44, "200 K": 0.531, "250 K": 0.6, "300 K": 0.654, "400 K": 0.729, "500 K": 0.778, "600 K": 0.812}}, "dielectric_response": {"method": "Perturbation theory in r²SCAN+rVV10 by our DFT code, on a shifted 2×2×2 mesh, with the ions' part from the harmonic modes at Γ. One soft mode can dominate that part in a cell.", "known_error": "These weren't themselves checked against measurements. In 356 oxide cells both constants were a median 2% above those of a method in VASP, whose static constant erred by about 25% against measured oxides. That one was 1.6 to 1.8 times too high for five of nine films with much La or Zr, and only 0.4 to 0.6 of the four highest measured constants, those of Nb₂O₅, SrTa₂O₆, LaLuO₃ and a bismuth borate.", "electronic_dielectric_constant": 2.3, "static_dielectric_constant": 5.18, "mean_born_charges_e": {"Al": 2.73, "B": 2.16, "O": -1.6, "Si": 3.31, "Zn": 2.04}}, "notes_on_the_results": {"caution": ["In this cell, as last relaxed in r²SCAN+rVV10 by our DFT code, boron has only two neighbours within 2 Å at 1 of 20 sites. The learned potential's fast quench often leaves such atoms, which a real glass needn't have. In r²SCAN+rVV10, cells with them typically have a harmonic mode at 1,800 to 2,100 cm⁻¹, which cells without them lack."]}, "run_times": ["r²SCAN+rVV10 relaxation, perturbation theory with a field and Allen–Feldman sums in our DFT code (100 atoms): 417 s on 16 vCPUs (AMD EPYC)."]}